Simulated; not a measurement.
{"formula": "C16H13Cl2N3S", "space_group": "C2/c", "property": "spin–orbit splittings at the band edges", "method": {"name": "r²SCAN with spin–orbit coupling", "program": "dft", "known_error": "In our tests on 11 semiconductors with no atom heavier than tellurium, r²SCAN's split-off energies were typically 5% under the measured ones (in Carrier and Wei, arXiv:cond-mat/0403409), while its gaps are usually too narrow, and its spin splittings have had only one test against measurement (Sakano et al., arXiv:1205.3005)."}, "notes": ["The bands, and so the gap, were made self-consistent with spin–orbit coupling, with no atom moved.", "The crystal has an inversion, which with time reversal keeps every level twofold, so no band's spins are split.", "Coordinates of k are in the reciprocal axes of the conventional cell."], "caution": "The crystal's structure or ground state is in some doubt; see the notes after the results.", "structure": {"cell": {"a": 7.624, "b": 17.585, "c": 11.159, "beta": 91.51}, "sites": [["C", "4e", 0, 0.1917, 0.25], ["C", "4e", 0, 0.7924, 0.25], ["C", "8f", 0.0919, 0.0867, 0.8375], ["C", "8f", 0.0943, 0.1648, 0.8381], ["C", "8f", 0.1585, 0.4432, 0.4108], ["C", "8f", 0.1646, 0.4797, 0.8855], ["C", "8f", 0.183, 0.0385, 0.9271], ["C", "8f", 0.2338, 0.4177, 0.5184], ["C", "8f", 0.2436, 0.4309, 0.9679], ["H", "4e", 0, 1.0082, 0.25], ["H", "8f", 0.1194, 0.1581, 0.2455], ["H", "8f", 0.0984, 0.4028, 0.349], ["H", "8f", 0.1115, 0.4568, 0.8022], ["H", "8f", 0.1691, 0.1948, 0.9064], ["H", "8f", 0.2299, 0.3579, 0.542], ["H", "8f", 0.2473, 0.3705, 0.9493], ["N", "4e", 0, 0.9503, 0.25], ["N", "8f", 0.187, 0.0362, 0.4022], ["S", "4e", 0, 0.6959, 0.25], ["Cl", "8f", 0.0175, 0.2482, 0.3822]], "relaxed_in": "r²SCAN+rVV10", "starting_structure": "a measured one from the Crystallography Open Database"}, "values": {"r²SCAN_gap_without_the_coupling_eV": 1.96, "r²SCAN_gap_with_the_coupling_eV": 1.96, "valence_top_at": "zone-boundary point k = (0, 1, 0)", "conduction_bottom_at": "near k = (0.21, 0, 0)", "valence_spin_splitting_meV": 0, "valence_spin_splitting_coefficient_α_eV_Å": 0, "conduction_spin_splitting_meV": 0, "conduction_spin_splitting_coefficient_α_eV_Å": 0}, "ground_state": {"method": "r²SCAN+rVV10", "program": "dft", "energy_above_hull_meV_per_atom": 286, "magnetic_order": "none"}, "notes_on_the_results": {"notes": ["Without the coupling, neither edge is a threefold level that lies clear of the other bands, so no split-off energy is given.", "The remaining notes are on the crystal's structure and ground state.", "In our tests on crystals of molecules, so narrow a gap in r²SCAN+rVV10 was typically 25 to 40% narrower than HSE06's, which may itself be too narrow."]}, "run_times": {"this_property": ["r²SCAN single point, 2 runs (70 atoms): 15 s (12 k-points) and 35 s (60 k-points) on 16 vCPUs (Intel Xeon).", "r²SCAN single point with band energies, 3 runs (70 atoms, 12 k-points): from 9 s (bands at 10 k-points) to 32 s (bands at 21 k-points) on 16 vCPUs (Intel Xeon), summing to 71 s.", "r²SCAN+SOC single point with band energies (70 atoms, 12 k-points, with a search for the band edges over many further k-points): 42 s on 16 vCPUs (Intel Xeon).", "Together these used 43 vCPU-minutes."]}}